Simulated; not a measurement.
{"formula": "Hf2N2S", "space_group": "Immm", "property": "point defect", "of": {"defect": "Si on N's site"}, "method": {"name": "r²SCAN supercell at one k-point, searched from several starting structures in PBEsol, corrected for its size, and set against HSE06's band edges", "program": "VASP 6.6.1, with our DFT code for the band edges and the permittivity, and pydefect 0.10.1 for the correction", "known_error": "Twenty-four acceptors' levels were 0.26 eV from measured ones on average, and mostly too deep; formation energies were 0.5 eV off for Schottky and Frenkel pairs, nearly all in halides, and a like calculation of neutral oxygen vacancies was 0.8 eV off."}, "notes": ["Charges from +3 to −1 were calculated, in a supercell of 60 atoms whose images lie 10.7 Å apart. There, at one mean-value k-point, away from Γ, VASP relaxed 17 defect structures with PBEsol, and then, with r²SCAN, the best at each charge that the defect held. A relaxation stops, often at its first step in the second functional, once it is predicted to gain under 4 meV more in the first or 8 meV in the second, and that gain is counted. One that runs out of steps may have up to 50 meV left. The size correction (after Kumagai and Oba) uses a static permittivity of 11 to 45 by axis.", "The remaining notes are on the crystal's structure and ground state.", "A real form can lie above another if it is made at high pressure or temperature. DFT can also misrank two forms, as r²SCAN puts rutile above anatase, and hcp Co above bcc.", "The gap in r²SCAN is typically 20 to 30% too narrow, by our tests."], "caution": "The crystal's structure or ground state is in some doubt; see the notes after the results.", "structure": {"cell": {"a": 3.504, "b": 4.13, "c": 11.454}, "sites": [["Hf", "4i", 0, 0, 0.174], ["N", "4j", 0.5, 0, 0.2786], ["S", "2b", 0, 0.5, 0.5]], "relaxed_in": "r²SCAN", "starting_structure": "a calculated one from the Materials Project"}, "values": {"host_band_gap_eV": 3.2, "stable_charges": [3, 2, -1], "further_charges_may_be_stable": true, "transition_levels": [{"charges": "+3/+2", "above_valence_band_eV": 1.47, "below_conduction_band_eV": 1.73}, {"charges": "+2/-1", "above_valence_band_eV": 1.75, "below_conduction_band_eV": 1.45}], "formation_energy_with_fermi_level_at_valence_band_top_eV": {"+3": -0.4, "+2": 1.08, "+1": 3.08, "0": 4.75, "-1": 6.33}, "formation_energy_with_fermi_level_in_mid_gap_eV": 4.28, "growth_for_these_energies": {"favours_the_defect": "most", "chemical_potentials_from_elements_at_0_K_eV": {"Si": -0.07, "N": -2.19}, "in_equilibrium_with": ["solid HfSi from the Materials Project", "solid HfSiS from the Materials Project"]}, "unpaired_electrons": {"+3": 0, "+2": 1, "-1": 0}, "capture_of_a_carrier": {"charge_before": 0, "captures": "electron", "zero_phonon_line_eV": 1.62, "relaxation_energy_eV": 0.51, "mean_phonon_energy_meV": 45, "huang_rhys_factor": 11.2, "classical_barrier_to_nonradiative_capture_eV": 0.61, "emission_peak_if_radiative_eV": 1.11, "emission_width_at_300_K_eV": 0.42}}, "ground_state": {"method": "r²SCAN", "program": "our DFT code", "energy_above_hull_meV_per_atom": 44, "magnetic_order": "none"}, "notes_on_the_results": {"notes": ["Aligned by the mean electrostatic potential, HSE06's valence-band top lies 0.43 eV below r²SCAN's, and its conduction-band bottom 0.27 eV above r²SCAN's, whose gap is 2.51 eV with the supercell's settings. These values leave out spin–orbit coupling, which hardly changes the ground state's gap. Unless it is said below, a deep level stays put while those edges move, so its depth changes by that edge's shift.", "The level (+2/−1) takes more than one electron at once (negative U), and there the charge +1 lies 0.26 eV higher and 0 lies 0.17 eV higher.", "At a charge of −1, it has 4 Hf at 2.41 to 2.63 Å, where N had 4 Hf at 2.13 Å, and lies 1.0 Å off the site. At a charge of +2, with one unpaired electron and 59% of the atoms' spin on four Hf, it has 2 S at 2.38 Å, where N had 4 Hf at 2.13 Å (of which 4 Hf are now 2.91 to 4.33 Å away), and lies 2.4 Å off the site. At a charge of +3, it has 2 S at 2.37 Å, where N had 4 Hf at 2.13 Å (of which 4 Hf are now 2.92 to 4.31 Å away), and lies 2.4 Å off the site.", "At a charge of 0 the defect can capture an electron from the conduction-band bottom, which frees 1.62 eV. The atoms then move, by 2.3 amu^½ Å in mass-weighted distance, and give 0.51 eV to phonons, so the emission peaks at 1.11 eV. Of that relaxation, 0.16 eV is the correction for the cell's size, mostly for the ions' polarisation beyond it. The motion and its forces are only those within the cell. By the forces that set off that motion, the phonons' mean energy is 45 meV, and so the Huang–Rhys factor is 11. That makes the band 0.36 eV wide at half its height in the cold, and 0.42 eV at 300 K. The two states' parabolas cross 0.61 eV up, which is the classical barrier to capture without light. Any error in HSE06's gap passes into these energies. This capture is at the level (0/−1), 1.59 eV above the valence-band top and 1.62 eV below the conduction-band bottom. That isn't among the levels above, since the state at a charge of 0 misses being stable by 0.17 eV where it comes nearest. In that state, with one unpaired electron and 32% of the atoms' spin on one Si, it has 4 Hf at 2.46 to 2.83 Å, where N had 4 Hf at 2.13 Å, and lies 1.1 Å off the site. Stiff modes rule the phonons' mean energy, so the Huang–Rhys factor is a lower bound. In our tests in GaN, this method's emission peaks were 0.15 to 0.9 eV too low.", "N₂ is taken as no richer than at 1000 K and 1 bar, and all else is at 0 K. With the Fermi level less than 0.13 eV above the valence-band top its energy is below zero, so it would form until it had pushed the Fermi level back.", "No charge more positive than +3 was calculated, though it may reach one, so a level may be missing, and the formation energy too high. At a charge of +2 and +3 it has moved so far that it is really an interstitial beside a vacancy. Only the nearest neighbours are listed, so longer bonds may be left out. HSE06 often makes so wide a gap too narrow, by a few tenths of an eV or, in the widest, by over 2 eV, so levels may lie further from one edge or both than is given, and one just inside the true gap may be missed. The edges' error also passes into the formation energies of charged states, and of those with a shallow or localised carrier.", "The remaining notes are on the crystal's structure and ground state.", "The crystal lies 44 meV per atom above another structure of this formula, one built by analogy with a form of Zr₂N₂S, in space group P6_3/mmc."]}, "run_times": {"this_property": ["Our DFT code, r²SCAN single point (5 atoms, 144 k-points): 6 s on 4 vCPUs (AMD EPYC).", "Our DFT code, HSE06 single point with band energies (5 atoms, 144 k-points, bands at 3 k-points): 44 s on 16 vCPUs (AMD EPYC).", "Our DFT code, r²SCAN single point with band energies (5 atoms, 243 k-points, bands at 4 k-points): 6 s on 4 vCPUs (AMD EPYC).", "Our DFT code, r²SCAN DFPT Γ-point phonons, permittivity and Born charges with their ground state (5 atoms, 200 k-points, further k-points of its own for the field's response): 25 s on 16 vCPUs (AMD EPYC).", "pydefect, finite-size charge corrections, 21 runs: 2 to 3 s each on 4 vCPUs, summing to 45 s.", "Its runs, timed or not, include those on the perfect crystal, and any on an element, but not those behind its hull of competing phases."]}}